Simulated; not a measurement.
{"formula": "CsTlCeCl6", "space_group": "P-31c", "property": "electric field gradients and quadrupole couplings", "method": {"name": "r²SCAN+rVV10", "program": "dft", "known_error": "In our tests on 74 crystals, 83 quadrupole couplings of various elements lay typically 10% from the measured ones, and within 25% four times in five, though small ones can be far off."}, "notes": ["The gradients are for atoms at rest. Vzz is the tensor's principal value of largest size. A coupling is the size of eQVzz/h, for the isotope's tabulated quadrupole moment Q (Stone, IAEA, INDC(NDS)-0833, 2021).", "Spin–orbit coupling is left out, which can move the gradients at and beside Tl and Ce. In our tests it moved some heavy elements' by next to nothing, and Bi's in Bi₂Se₃ by over half.", "We haven't compared a gradient at Tl with measurement, so the known error doesn't cover it.", "The remaining notes are on the crystal's structure and ground state.", "Without spin–orbit coupling, the gap in r²SCAN+rVV10 of a halide of Tl or Pb is typically about 10% too narrow."], "structure": {"cell": {"a": 7.885, "c": 12.471}, "sites": [["Cs", "2b", 0, 0, 0], ["Tl", "2c", "1/3", "2/3", 0.25], ["Ce", "2d", "2/3", "1/3", 0.25], ["Cl", "12i", 0.0494, 0.4029, 0.63]], "relaxed_in": "r²SCAN+rVV10", "starting_structure": "a calculated one from the Alexandria database"}, "values": {"sites": {"Cs": {"Vzz_1e21_V_per_m2": 4.47, "asymmetry": 0.0, "isotope": "133Cs", "quadrupole_coupling_size_MHz": 0.37, "highest_NQR_line_MHz": 0.079}, "Tl": {"Vzz_1e21_V_per_m2": 5.0, "asymmetry": 0.0}, "Ce": {"Vzz_1e21_V_per_m2": 1.71, "asymmetry": 0.0}, "Cl": {"Vzz_1e21_V_per_m2": 3.33, "asymmetry": 0.62, "Vzz_axis": "at 12° to its shortest bond (to Ce)", "isotope": "35Cl", "quadrupole_coupling_size_MHz": 6.58, "highest_NQR_line_MHz": 3.49}}}, "ground_state": {"method": "r²SCAN+rVV10", "program": "dft", "energy_above_hull_meV_per_atom": 73, "magnetic_order": "none"}, "notes_on_the_results": {"notes": ["By Löwdin's projections, Cl's p orbital along the axis of Vzz holds 1.73 electrons, and the two across it 1.82 each on average. These counts move charge from anions to cations, so they compare only between sites with like neighbours, and to about 0.03 electron. In our tests an imbalance of under 0.2 electron followed the gradient poorly."]}, "run_times": {"this_property": ["r²SCAN+rVV10 single point with electric field gradients (18 atoms, 75 k-points): 29 s on 16 vCPUs (Intel Xeon).", "r²SCAN+rVV10 single point (18 atoms, 75 k-points): 46 s on 16 vCPUs (Intel Xeon).", "Together these used 20 vCPU-minutes."]}}